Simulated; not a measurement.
{"formula": "NbCo2Ru", "space_group": "P4/mmm", "property": "electric field gradients and quadrupole couplings", "method": {"name": "r²SCAN", "program": "dft", "known_error": "In our tests on 74 crystals, none a known magnet or with a U, 83 quadrupole couplings lay typically 10% from the measured ones, but small ones can be far off, and in four salts with nearly degenerate d orbitals Fe's Mössbauer splittings were mostly 1.6 to 3 times too large."}, "notes": ["The gradients are for atoms at rest. Vzz is the tensor's principal value of largest size. A coupling is the size of eQVzz/h, for the isotope's tabulated quadrupole moment Q (Stone, IAEA, INDC(NDS)-0833, 2021).", "The gradients are those of the magnetic state, whose order, uneven filling of the orbitals or slight distortion can give a site a gradient or an asymmetry that the structure's symmetry forbids. Where it makes a site's atoms differ, the largest is given. An NQR line leaves out the hyperfine field of that order, which would split it.", "The remaining notes are on the crystal's structure and ground state.", "r²SCAN puts the magnetic metals Cr, Fe and Co too low in energy beside many of their compounds, so one that has been made can seem unstable, most of all where that element is among its competing phases.", "r²SCAN can give a metal moments that are too large, or that the real one lacks, and can choose the wrong order."], "caution": "Some of these results are doubtful; see the notes after them.", "values": {"sites": {"Nb": {"Vzz_1e21_V_per_m2": 0.86, "asymmetry": 0.0, "Vzz_axis": "along c", "isotope": "93Nb", "quadrupole_coupling_size_MHz": 6.67, "highest_NQR_line_MHz": 1.11}, "Co": {"Vzz_1e21_V_per_m2": 1.66, "asymmetry": 0.33, "isotope": "59Co", "quadrupole_coupling_size_MHz": 16.8, "highest_NQR_line_MHz": 3.57}, "Ru": {"Vzz_1e21_V_per_m2": -1.23, "asymmetry": 0.0, "isotope": "101Ru", "quadrupole_coupling_size_MHz": 13.7, "highest_NQR_line_MHz": 4.1}}}, "structure": {"cell": {"a": 3.776, "c": 3.686}, "sites": [["Nb", "1a", 0, 0, 0], ["Co", "2e", 0, 0.5, 0.5], ["Ru", "1c", 0.5, 0.5, 0]], "relaxed_in": "r²SCAN", "starting_structure": "a calculated one from the Alexandria database"}, "ground_state": {"method": "r²SCAN", "program": "dft", "energy_above_hull_meV_per_atom": 61, "magnetic_order": "antiferromagnetic"}, "notes_on_the_results": {"notes": ["At Nb, a coarser mesh of k-points changes the gradient by 7%.", "By Löwdin's projections, Nb's d orbitals hold 4.41 electrons, and dxy + dx²−y² − (dxz + dyz)/2 − dz² is −0.03, with z along the axis of Vzz. These counts move charge from anions to cations, so they compare only between sites with like neighbours, and to about 0.03 electron. A positive imbalance makes Vzz more positive, but uneven p orbitals, which aren't counted, often outweigh it.", "At Co and Ru, a coarser mesh of k-points may change the gradient by up to a quarter, or by 0.04 × 10²¹ V/m² where it is small."]}, "run_times": {"this_property": ["r²SCAN single point with electric field gradients, 2 runs (8 atoms, spin-polarised): 43 s (1,728 k-points) and 58 s (3,600 k-points) on 16 vCPUs (AMD EPYC).", "r²SCAN single point (8 atoms, 810 k-points, spin-polarised): 83 s on 4 vCPUs (AMD EPYC).", "Together these used 32 vCPU-minutes."]}}